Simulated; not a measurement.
{"formula": "Ag6CuCl8", "space_group": "P-1", "property": "relaxed structure and formation energy", "method": {"name": "r²SCAN+U+rVV10 (U = 3 eV on Cu)", "program": "dft", "known_error": "On oxides, oxysalts and halides of mono- and divalent Cu in our tests, each left out of the fit of its elements' energies, it missed measured formation enthalpies by 0.02 eV per atom on average. Its competing phases and elements may have used any of our builds. Put on one zero, their energies agreed within 0.13 meV per atom in nine of ten, but about one magnetic run in fifty ended in another state."}, "notes": ["The hull is built from a list of measured and predicted phases of these elements, in the same method. Most of those were relaxed by a learned potential and then loosely by DFT, which in a few left the potential's cell as it was.", "The energies of the metals with a U, and of O₂, F₂ and Cl₂, each have a shift that is fitted to measured formation enthalpies.", "A label such as Ag1 counts that element's sites, in the structure's order.", "The formation energy is relative to fcc Ag, Cu's fitted energy and Cl₂'s fitted energy.", "Its gap is called direct or indirect in the zone of the magnetic cell, which is twice as large as the crystal's primitive cell and folds its bands.", "In our tests on five chlorides and bromides, the gap in r²SCAN with a U was up to 1.5 eV too narrow.", "r²SCAN+U+rVV10 can choose the wrong magnetic order, or give one to a crystal that really has none.", "Where Cu is beyond divalent, the gap and the moments can be false: r²SCAN with a U gave both to LaCuO₃, whose films are paramagnetic metals (Wang et al., arXiv:2504.07369, 2025)."], "caution": "Some of these results are doubtful; see the notes after them.", "values": {"formation_energy_eV_per_atom": -0.596, "energy_above_hull_meV_per_atom": 49, "band_gap_eV": 0.24, "gap_is_direct": false, "least_direct_gap_eV": 0.28, "density_g_per_cm3": 4.79, "volume_Å3_per_atom": 22.99, "magnetic_order": "antiferromagnetic", "kind_of_order_is_decided_in_this_method": false, "net_moment_μB_per_formula_unit": 0.0, "dimensions_of_bonding": 3, "is_polar": false, "nearest_neighbours_Å": {"Cu–Cl": 2.28, "Ag–Cl": 2.56}, "neighbours": {"Ag1": "6 Cl at 2.63 to 2.80 Å [AgCl₆ octahedron, angles 76 to 100°]", "Ag2": "5 Cl at 2.61 to 2.87 Å and 2 Ag at 2.95 and 2.98 Å", "Ag3": "6 Cl at 2.56 to 3.07 Å [AgCl₆ octahedron, uneven bonds, angles 71 to 113°]", "Cu": "6 Cl (2 at 2.28, 2 at 2.40 and 2 at 2.87 Å) [CuCl₆ octahedron, uneven bonds, angles 86 to 94°]", "Cl1": "1 Cu at 2.40 Å and 5 Ag at 2.69 to 3.07 Å", "Cl2": "5 Ag at 2.61 to 2.87 Å", "Cl3": "5 Ag at 2.63 to 2.78 Å", "Cl4": "2 Cu at 2.28 and 2.87 Å and 2 Ag at 2.56 and 2.67 Å"}, "shortest_distances_of_other_pairs_Å": {"Cu–Cu": 3.78, "Ag–Cu": 3.78}, "lowest_mixture_of_other_formulas": [{"formula": "AgCl", "space_group": "Fm-3m", "share_of_atoms": 0.8, "formation_energy_eV_per_atom": -0.617, "structure_is_from": "the Materials Project"}, {"formula": "CuCl2", "space_group": "C2/m", "share_of_atoms": 0.2, "formation_energy_eV_per_atom": -0.754, "structure_is_from": "the Materials Project"}], "energy_above_that_mixture_meV_per_atom": 49}, "structure": {"cell": {"a": 3.775, "b": 8.141, "c": 11.547, "alpha": 95.07, "beta": 89.66, "gamma": 102.62}, "sites": [["Ag", "2i", 0.3178, 0.6332, 0.112], ["Ag", "2i", 0.6995, 0.3898, 0.5573], ["Ag", "2i", 0.3545, 0.7409, 0.7508], ["Cu", "1a", 0, 0, 0], ["Cl", "2i", 0.1356, 0.2985, 0.0528], ["Cl", "2i", -0.1143, 0.7523, 0.5821], ["Cl", "2i", 0.2285, 0.4077, 0.7268], ["Cl", "2i", 0.3751, 0.9672, 0.146]], "relaxed_in": "r²SCAN+U+rVV10 (U = 3 eV on Cu)", "before_relaxation": {"source": "a calculated one from the Alexandria database", "space_group": "P-1", "cell": {"a": 4.301, "b": 9.31, "c": 11.662, "alpha": 99.88, "beta": 95.73, "gamma": 96.58}, "sites": [["Ag", "2i", 0.1685, 0.7234, 0.1791], ["Ag", "2i", 0.2904, 0.3799, 0.5388], ["Ag", "2i", 0.3821, 0.7078, 0.8011], ["Cu", "1a", 0, 0, 0], ["Cl", "2i", 0.0635, 0.2553, 0.0606], ["Cl", "2i", 0.2659, 0.6995, 0.576], ["Cl", "2i", 0.3372, 0.4006, 0.7646], ["Cl", "2i", 0.3643, 0.9837, 0.151]]}}, "notes_on_the_results": {"notes": ["DFT reaches this structure both by itself and after a learned potential has taken the relaxation's first steps. No distortion of lower symmetry was looked for, except any that an order of spins or orbitals brings, so the crystal may be unstable against one.", "The lowest orders that were compared lie within 1 meV per magnetic atom of each other, so in this method the crystal would order only below about 10 K, if at all, unless other pairs of spins couple more strongly.", "The crystal's relaxation moved far from the starting structure.", "Through its 6 Cl, Ag1 shares edges with 8 Ag and 2 Cu, and corners with 5 Ag (Ag–Cl–Ag 152 to 174°) and 1 Cu. Through its 5 Cl, Ag2 shares edges with 8 Ag, and corners with 4 Ag (Ag–Cl–Ag 152 to 170°). Through its 6 Cl, Ag3 shares edges with 8 Ag and 2 Cu, and corners with 5 Ag (Ag–Cl–Ag 152 to 174°). Through its 6 Cl, Cu shares edges with 8 Ag and 2 Cu, and corners with 2 Ag.", "The magnetic order is undecided, since the lowest states are too close to rank with confidence.", "Occupations of the d shells' natural orbitals, out of 1 for each spin, with U = 3 eV on Cu: Cu, majority 1.00 × 3, 0.99 × 2 and minority 1.00 × 3, 0.99, 0.56.", "The electrons with a U may settle in several states, and this is the lowest that a search found in this cell."]}, "run_times": {"relaxation_and_ground_state": ["The learned potential PET-MAD, first guess at the structure, which DFT may not use (15 atoms): 15 s on 4 vCPUs (Intel Xeon).", "r²SCAN+U+rVV10 single point, 30 runs (spin-polarised): from 7 s (15 atoms, 36 k-points, light settings) to 1.7 min (30 atoms, 64 k-points) on 16 vCPUs, summing to 13 min.", "r²SCAN+U+rVV10 single point (15 atoms, 36 k-points, light settings): 22 s on 4 vCPUs (Intel Xeon).", "r²SCAN+U+rVV10 search for the lowest filling of the orbitals, 2 runs (15 atoms, 8 k-points, spin-polarised, light settings): 48 to 78 s each on 4 vCPUs (Intel Xeon).", "r²SCAN+U+rVV10 search for the lowest filling of the orbitals (30 atoms, 8 k-points, spin-polarised, light settings): 24 s on 16 vCPUs (Intel Xeon).", "r²SCAN+U+rVV10 relaxation, 3 runs (15 atoms, spin-polarised): from 12 s (30 k-points, 2 steps) to 2.8 min (128 k-points, 9 steps) on 16 vCPUs, summing to 3.9 min.", "r²SCAN+U+rVV10 single point with band energies, 3 runs (30 atoms, 64 k-points, spin-polarised): from 2.1 min (bands at 15 k-points) to 3.8 min (bands at 124 k-points) on 16 vCPUs, summing to 8.8 min.", "Together these used 7.3 vCPU-hours."]}}